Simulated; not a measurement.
{"material": "amorphous SiO₂/largely crystalline HfO₂ with an oxide layer of 75% Ta and 25% Cs", "family": "dipole layers between amorphous silica and largely crystalline hafnia", "design": {"dopant": "Ta", "codopant": "Cs", "share": 25}, "added_cations_1e14_per_cm2": {"Cs": 1.81, "Ta": 5.44}, "method": "Learned potentials made this structure. NEP89 quenched the two films, and PET-MAD relaxed them, and then, with every mass set to 25 u, melted the middle of the stack at 5000 K, held it at 3200 K for 4.5 ps, cooled it to 1400 K in 9 ps and then to 100 K, and relaxed it. r²SCAN at 500 eV (PAW, Γ point, dipole correction) then relaxed it for up to 12 steps, towards 0.12 eV/Å. Atoms tagged 0 stayed where the potentials put them, and those tagged 2 moved as one body. The undoped stacks' and crystalline oxides' values were calculated beforehand in the DFT code, with the same PAW files. A threshold shift is the vacuum step of a blank, which is the same stack with a layer of HfO₂, less this stack's.", "check_against_measurements": "This method missed its check: for six elements, differences between mean shifts were 0.32 V off, where 0.25 was allowed and predicting no change gives 0.44. That supports a large change's direction, and not its size. The other quantities are unchecked. No measured shift was compared for Cs.", "limits": "There is no silicon channel, gate metal or fixed charge, and the layer was put at the interface by hand. The potentials have no explicit long-range electrostatics. PET-MAD's energies favour large dipoles more than r²SCAN's do, so it probably exaggerates differences between layers. The slab's free faces can set its gap. The melt's height is fixed by an assumed volume for each oxide, which the added thickness mostly repeats.", "note": "This is one small glass. Its step scatters from glass to glass by 0.6 to 1.2 V, depending on the layer, so only the mean of many is a prediction. A state's shares are as the DFT code divides it among the atoms, and another division would give other shares.", "zero_of_the_shifts": "The blank only adds HfO₂ to HfO₂, which should shift nothing, yet its vacuum step lies 0.26 ± 0.05 V from that of the stack with no layer, for an unknown cause. So the zero of these shifts is unsure by about that much, and those from the blank were mostly more negative than the measured ones.", "threshold_shift_of_all_cells_V": {"mean": -0.837, "standard_error": 0.093, "cells": 128, "mean_from_the_stack_with_no_layer": -0.572}, "r2SCAN": {"vacuum_step_hafnia_less_silica_eV": -1.078, "slab_gap_eV": 3.807, "highest_filled_state_shares": {"O": 0.95, "Si": 0.04, "Hf": 0.0, "Ta": 0.0, "Cs": 0.0}, "lowest_empty_state_shares": {"O": 0.39, "Si": 0.0, "Hf": 0.34, "Ta": 0.26, "Cs": 0.0}, "threshold_shift_V": 0.193, "largest_force_left_eV_per_angstrom": 0.1, "dopants": {"Cs": {"effective_coordination_number": 8.34, "oxygen_bond_angstrom": 3.322, "share_of_its_oxygens_on_Si": 0.41, "share_of_its_oxygens_on_Hf": 0.59}, "Ta": {"effective_coordination_number": 4.73, "oxygen_bond_angstrom": 1.921, "share_of_its_oxygens_on_Si": 0.11, "share_of_its_oxygens_on_Hf": 0.85}}, "Si_O_Si_bridges": 46, "oxygens_on_one_Si": 5, "O_O_bonds": 0}, "structure_from_the_learned_potentials": {"cell_angstrom": [10.5, 10.5, 30.0], "elements": "O Si O O O O Si O O O Si O O Si O O Si Si Si O O Si O O O Si Si O Si O O O Si O O Si Si O O Si O Si O Si O O O O Si Si O O Si O O Si O O Si O O O O O O O Si O O O Si O O O Hf O O O O O Hf O O Hf O O Hf O O O Hf O O O Hf O O O Hf O Hf O O O O O O O O O O O Hf O O Hf Hf Hf O O Hf O O Hf Hf Hf Hf Hf Hf Hf O O O Hf Hf Hf O O O O O O Hf O Ta Ta O O Ta O O O O O O O O O O O O O O Ta Ta Cs Ta Cs", "tags": "010010001011001101110100101100110100100110001000000100100001011101101111112212221112112212212112212111222112122222112122222121222111111121111212111111111111111111111111", "positions_angstrom": [[7.891, 5.193, 6.404], [9.216, 1.888, 10.622], [6.822, 0.282, 8.134], [1.609, 0.13, 8.085], [1.983, 1.925, 10.222], [0.536, 1.276, 5.963], [8.693, 3.921, 7.069], [8.406, 7.182, 8.106], [4.022, 3.008, 9.793], [0.491, 7.145, 7.998], [9.853, 4.486, 9.915], [7.766, 1.695, 9.963], [2.058, 3.404, 5.455], [9.74, 7.282, 9.044], [9.639, 6.082, 10.178], [7.138, 8.917, 9.95], [4.563, 2.6, 8.343], [3.006, 8.075, 12.86], [1.26, 8.476, 10.691], [4.797, 6.919, 10.103], [5.439, 8.671, 7.838], [9.976, 10.024, 12.321], [3.94, 5.146, 5.316], [1.858, 6.798, 5.725], [2.424, 7.961, 9.66], [4.308, 0.776, 6.014], [5.252, 6.465, 11.598], [10.381, 9.809, 13.872], [6.03, 9.64, 8.988], [7.02, 7.79, 5.932], [1.659, 7.598, 12.031], [2.872, 3.637, 11.949], [7.302, 1.797, 8.4], [10.289, 8.472, 9.949], [4.41, 7.724, 5.57], [0.564, 7.515, 6.402], [7.213, 8.75, 11.559], [9.622, 7.086, 5.774], [4.414, 2.258, 5.266], [2.492, 3.61, 10.297], [9.433, 1.023, 11.978], [1.221, 1.483, 8.887], [6.127, 2.892, 8.441], [3.434, 6.524, 6.052], [6.685, 7.231, 11.912], [3.928, 3.719, 7.389], [5.436, 10.142, 5.657], [4.317, 1.161, 7.606], [8.194, 6.815, 6.525], [3.628, 3.622, 5.8], [8.135, 2.38, 7.116], [0.871, 9.894, 11.455], [0.884, 2.815, 6.384], [3.536, 6.479, 7.662], [10.145, 1.437, 9.357], [1.424, 10.497, 6.463], [8.848, 4.271, 8.629], [2.868, 0.084, 5.726], [5.616, 8.594, 6.221], [9.259, 3.474, 11.074], [0.703, 9.109, 6.144], [4.077, 3.791, 14.33], [0.886, 4.122, 9.955], [4.608, 1.431, 12.19], [10.112, 3.799, 6.295], [2.932, 5.232, 9.927], [3.37, 6.616, 9.288], [1.507, 2.741, 7.9], [4.162, 6.948, 12.714], [8.729, 8.96, 12.098], [4.799, 10.414, 11.663], [4.926, 10.268, 10.032], [0.452, 8.505, 19.129], [5.904, 8.634, 20.41], [10.128, 0.635, 23.205], [8.38, 10.019, 22.918], [10.172, 1.066, 21.027], [6.628, 9.697, 24.73], [8.379, 7.296, 22.726], [8.375, 2.046, 22.718], [9.013, 3.351, 17.796], [9.305, 9.119, 17.151], [8.788, 3.51, 19.927], [4.877, 8.55, 24.307], [6.662, 5.622, 21.106], [1.055, 6.114, 18.7], [1.376, 8.551, 24.31], [1.376, 4.773, 22.92], [6.606, 8.872, 17.258], [4.877, 10.02, 22.915], [8.376, 3.297, 24.304], [5.317, 3.435, 19.597], [8.378, 4.771, 22.918], [5.925, 3.615, 16.579], [8.468, 5.528, 20.259], [3.128, 2.004, 24.674], [3.132, 7.256, 24.683], [3.778, 5.393, 18.296], [6.627, 5.884, 23.209], [4.679, 0.673, 18.881], [9.846, 7.211, 17.909], [6.067, 6.321, 18.773], [4.875, 4.772, 22.919], [6.624, 7.256, 24.678], [6.626, 2.005, 24.672], [8.455, 3.448, 15.862], [3.181, 0.781, 21.127], [4.873, 7.297, 22.723], [8.857, 5.403, 18.19], [4.875, 2.046, 22.718], [10.124, 2.003, 24.677], [1.376, 10.021, 22.918], [3.127, 0.635, 23.203], [1.374, 7.299, 22.728], [5.884, 1.129, 16.536], [7.724, 8.932, 20.814], [8.378, 8.549, 24.309], [0.789, 8.709, 15.227], [3.126, 9.697, 24.73], [1.374, 2.048, 22.72], [4.876, 3.297, 24.304], [10.129, 9.696, 24.734], [10.124, 7.254, 24.686], [1.529, 7.139, 20.57], [10.126, 5.887, 23.212], [1.603, 1.831, 20.629], [1.375, 3.299, 24.306], [6.629, 0.634, 23.202], [3.126, 5.887, 23.211], [4.21, 9.678, 20.166], [10.213, 6.028, 21.105], [3.113, 5.924, 20.98], [6.832, 0.477, 21.141], [8.306, 1.575, 20.418], [4.207, 4.716, 16.156], [4.874, 5.282, 20.08], [6.626, 4.445, 24.732], [2.084, 3.527, 19.787], [8.492, 7.501, 19.627], [1.589, 0.68, 19.022], [0.003, 7.096, 16.02], [10.126, 4.444, 24.734], [7.726, 0.062, 17.321], [3.125, 4.445, 24.734], [1.964, 4.517, 18.117], [5.157, 2.248, 18.094], [7.343, 1.915, 18.45], [2.652, 8.675, 20.757], [5.338, 7.571, 17.618], [4.942, 6.588, 16.056], [0.426, 3.515, 17.592], [3.543, 2.987, 17.409], [6.21, 9.821, 12.257], [8.091, 0.819, 15.491], [9.631, 1.237, 17.774], [5.486, 4.867, 11.881], [1.286, 9.992, 16.628], [6.42, 2.794, 13.672], [8.523, 10.187, 19.441], [3.976, 8.502, 18.429], [3.595, 9.464, 12.22], [2.505, 8.273, 14.378], [2.241, 4.909, 16.251], [6.965, 2.353, 15.379], [0.256, 10.226, 18.183], [1.091, 2.359, 14.771], [4.611, 3.316, 12.627], [8.617, 5.442, 13.401]]}, "structure_after_r2SCAN": {"cell_angstrom": [10.5, 10.5, 30.0], "elements": "O Si O O O O Si O O O Si O O Si O O Si Si Si O O Si O O O Si Si O Si O O O Si O O Si Si O O Si O Si O Si O O O O Si Si O O Si O O Si O O Si O O O O O O O Si O O O Si O O O Hf O O O O O Hf O O Hf O O Hf O O O Hf O O O Hf O O O Hf O Hf O O O O O O O O O O O Hf O O Hf Hf Hf O O Hf O O Hf Hf Hf Hf Hf Hf Hf O O O Hf Hf Hf O O O O O O Hf O Ta Ta O O Ta O O O O O O O O O O O O O O Ta Ta Cs Ta Cs", "tags": "010010001011001101110100101100110100100110001000000100100001011101101111112212221112112212212112212111222112122222112122222121222111111121111212111111111111111111111111", "positions_angstrom": [[7.891, 5.193, 6.404], [9.217, 1.919, 10.598], [6.822, 0.282, 8.134], [1.609, 0.13, 8.085], [1.971, 1.963, 10.215], [0.536, 1.276, 5.963], [8.693, 3.921, 7.069], [8.406, 7.182, 8.106], [4.032, 3.02, 9.805], [0.491, 7.145, 7.998], [9.854, 4.504, 9.904], [7.762, 1.724, 9.958], [2.058, 3.404, 5.455], [9.74, 7.282, 9.044], [9.638, 6.093, 10.181], [7.158, 8.935, 9.933], [4.563, 2.6, 8.343], [3.022, 8.04, 12.807], [1.273, 8.502, 10.647], [4.815, 6.984, 10.045], [5.439, 8.671, 7.838], [10.0, 10.056, 12.238], [3.94, 5.146, 5.316], [1.858, 6.798, 5.725], [2.437, 7.992, 9.624], [4.308, 0.776, 6.014], [5.285, 6.486, 11.518], [10.451, 9.869, 13.765], [6.03, 9.64, 8.988], [7.02, 7.79, 5.932], [1.643, 7.614, 11.986], [2.86, 3.681, 11.916], [7.302, 1.797, 8.4], [10.286, 8.478, 9.934], [4.41, 7.724, 5.57], [0.564, 7.515, 6.402], [7.227, 8.77, 11.541], [9.622, 7.086, 5.774], [4.414, 2.258, 5.266], [2.479, 3.65, 10.286], [9.439, 1.046, 11.936], [1.221, 1.483, 8.887], [6.127, 2.892, 8.441], [3.434, 6.524, 6.052], [6.704, 7.251, 11.884], [3.928, 3.719, 7.389], [5.436, 10.142, 5.657], [4.317, 1.161, 7.606], [8.194, 6.815, 6.525], [3.628, 3.622, 5.8], [8.135, 2.38, 7.116], [0.894, 9.942, 11.358], [0.884, 2.815, 6.384], [3.536, 6.479, 7.662], [10.141, 1.452, 9.334], [1.424, 10.497, 6.463], [8.848, 4.271, 8.629], [2.868, 0.084, 5.726], [5.616, 8.594, 6.221], [9.288, 3.492, 11.067], [0.703, 9.109, 6.144], [4.242, 3.827, 14.094], [0.895, 4.172, 9.907], [4.558, 1.401, 12.133], [10.112, 3.799, 6.295], [2.952, 5.262, 9.912], [3.382, 6.646, 9.272], [1.507, 2.741, 7.9], [4.162, 6.9, 12.63], [8.751, 8.983, 12.062], [4.795, 10.39, 11.635], [4.918, 10.261, 10.007], [0.555, 8.653, 18.889], [6.042, 8.772, 20.022], [10.267, 0.812, 22.834], [8.52, 10.196, 22.547], [10.324, 1.199, 20.644], [6.768, 9.874, 24.359], [8.518, 7.473, 22.355], [8.515, 2.223, 22.348], [9.148, 3.5, 17.445], [9.532, 9.262, 16.788], [8.912, 3.638, 19.583], [5.017, 8.727, 23.936], [6.786, 5.775, 20.755], [1.214, 6.276, 18.351], [1.516, 8.728, 23.94], [1.516, 4.95, 22.55], [6.801, 8.981, 16.915], [5.016, 10.197, 22.544], [8.516, 3.474, 23.934], [5.505, 3.6, 19.211], [8.518, 4.948, 22.547], [6.079, 3.74, 16.218], [8.595, 5.638, 19.94], [3.268, 2.181, 24.303], [3.272, 7.433, 24.312], [3.926, 5.575, 17.939], [6.767, 6.062, 22.838], [4.821, 0.836, 18.521], [9.968, 7.327, 17.66], [6.226, 6.454, 18.415], [5.015, 4.949, 22.548], [6.764, 7.434, 24.307], [6.766, 2.182, 24.301], [8.585, 3.57, 15.522], [3.329, 0.957, 20.768], [5.013, 7.474, 22.352], [8.985, 5.53, 17.878], [5.015, 2.223, 22.347], [10.263, 2.18, 24.306], [1.516, 10.198, 22.547], [3.266, 0.812, 22.832], [1.514, 7.476, 22.357], [6.046, 1.238, 16.182], [7.848, 9.065, 20.472], [8.518, 8.726, 23.938], [0.829, 8.79, 15.121], [3.266, 9.874, 24.36], [1.513, 2.225, 22.35], [5.015, 3.474, 23.933], [10.268, 9.873, 24.363], [10.264, 7.431, 24.316], [1.684, 7.3, 20.226], [10.266, 6.064, 22.841], [1.758, 2.0, 20.267], [1.515, 3.476, 23.936], [6.769, 0.811, 22.832], [3.266, 6.064, 22.84], [4.35, 9.844, 19.8], [10.349, 6.177, 20.737], [3.265, 6.091, 20.618], [6.978, 0.622, 20.768], [8.456, 1.699, 20.028], [4.374, 4.882, 15.838], [5.018, 5.43, 19.717], [6.766, 4.622, 24.361], [2.237, 3.693, 19.429], [8.598, 7.62, 19.303], [1.792, 0.826, 18.686], [0.042, 7.113, 15.77], [10.266, 4.621, 24.363], [7.89, 0.174, 16.965], [3.265, 4.622, 24.363], [2.109, 4.672, 17.751], [5.321, 2.398, 17.724], [7.485, 2.034, 18.08], [2.815, 8.836, 20.413], [5.489, 7.717, 17.283], [5.134, 6.739, 15.71], [0.556, 3.696, 17.237], [3.698, 3.164, 17.087], [6.218, 9.834, 12.233], [8.279, 0.946, 15.161], [9.79, 1.408, 17.526], [5.533, 4.888, 11.664], [1.459, 10.113, 16.424], [6.55, 2.812, 13.303], [8.671, 10.289, 19.074], [4.122, 8.669, 18.071], [3.603, 9.427, 12.17], [2.54, 8.246, 14.319], [2.403, 5.043, 15.891], [7.11, 2.45, 15.02], [0.398, 10.381, 17.951], [1.307, 2.382, 14.452], [4.679, 3.32, 12.392], [8.954, 5.741, 13.364]]}, "run_times": ["melt and quench of 2 cells with the learned potential PET-MAD, 64 runs (168 atoms): 2,110 to 6,771 s each on 4 vCPUs (AMD EPYC, Intel Xeon).", "r²SCAN relaxation, 128 runs (168 atoms): 144 to 1,174 s each on 16 vCPUs (AMD EPYC, Intel Xeon).", "HSE06 single point, 4 runs (168 atoms): 467 to 1,101 s each on 16 vCPUs (AMD EPYC)."]}